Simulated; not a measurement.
{"formula": "Hf3ZrO8", "space_group": "I-42m", "property": "Pockels effect", "method": {"name": "r²SCAN perturbation theory for χ⁽²⁾, the Raman tensors, the Born charges and the vibrations at Γ, in a clamped cell at 0 K and at low optical frequency", "program": "The DFT code, with our own scripts for combining those by Veithen, Gonze and Ghosez's formula", "known_error": "In our tests on ten bulk crystals with gaps over 1.5 eV in r²SCAN, a main entry was typically 16% from the measured one and 0.6 to 1.3 times it, but three or four times off against films of AlN and GaN, and other entries were rougher."}, "notes": ["r is in Voigt's notation, with x, y and z along a, b and c. Symmetry gives the entries that aren't listed, and all change sign in the inverted crystal.", "Each largest value is over all polarisations of the light and directions of the field. The field's sense, which isn't given, is the one that makes r positive, and its parts' signs follow that.", "A field E changes the refractive index n by −n³rE/2.", "A direction in square brackets is a lattice vector's.", "The values leave out spin–orbit coupling.", "The remaining notes are on the crystal's structure and ground state.", "The gap in r²SCAN is typically 20 to 30% too narrow, by our tests."], "values": {"largest_r_pm_per_V": 0.4, "largest_n3r_pm_per_V": 4.18, "largest_n3r_over_the_permittivity_along_the_field_pm_per_V": 0.21, "of_the_largest_r": {"light_polarised": "at θ = 53° from z and φ = 45° from x", "field": "at θ = 57° from z and φ = 45° from x", "electrons_part_pm_per_V": 0.1, "ions_part_pm_per_V": 0.3, "clamped_permittivity_along_the_field": 96.6, "vibrations_that_give_most": [{"frequency_cm-1": 108, "part_pm_per_V": 0.26, "kinetic_energy": "83% on Hf and 14% on Zr"}, {"frequency_cm-1": 70, "part_pm_per_V": -0.18, "kinetic_energy": "89% on O and 10% on Hf"}, {"frequency_cm-1": 241, "part_pm_per_V": 0.16, "kinetic_energy": "62% on Hf, 22% on Zr and 16% on O"}]}, "of_the_largest_n3r_over_the_permittivity": {"light_polarised": "along [110]", "field": "along c", "refractive_index": 2.232, "r_pm_per_V": 0.33, "electrons_part_pm_per_V": 0.08, "ions_part_pm_per_V": 0.25, "clamped_permittivity_along_the_field": 17.3, "vibrations_that_give_most": [{"frequency_cm-1": 241, "part_pm_per_V": 0.46, "kinetic_energy": "62% on Hf, 22% on Zr and 16% on O"}, {"frequency_cm-1": 325, "part_pm_per_V": -0.15, "kinetic_energy": "80% on O and 10% on Zr"}]}, "r_pm_per_V": {"r41": -0.35, "r63": -0.33}, "electrons_parts_pm_per_V": {"r41": -0.09, "r63": -0.08}, "ions_parts_pm_per_V": {"r41": -0.26, "r63": -0.25}, "refractive_indices_for_light_polarised": {"across c": 2.232, "along c": 2.117}}, "structure": {"cell": {"a": 5.067, "c": 10.419}, "sites": [["Hf", "2a", 0, 0, 0], ["Hf", "4d", 0, 0.5, 0.25], ["Zr", "2b", 0, 0, 0.5], ["O", "8i", 0.2487, 0.2487, 0.0985], ["O", "8i", 0.2498, 0.2498, 0.3478]], "relaxed_in": "r²SCAN", "starting_structure": "an ordered model of a disordered alloy, made by putting other elements into a structure from the Materials Project or the Crystallography Open Database and relaxing it with the learned potential PET-OMat"}, "ground_state": {"method": "r²SCAN", "program": "dft", "energy_above_hull_meV_per_atom": 43, "magnetic_order": "none"}, "notes_on_the_results": {"notes": ["The electrons' response keeps r²SCAN's own gap, which is about 5.1 eV on its k-mesh, though a mesh can miss the band edges. The cell is clamped, as above its acoustic resonances, so the part that a piezoelectric strain adds is left out.", "The product n³r is largest for about the same light and field as r."]}, "run_times": {"this_property": ["r²SCAN DFPT Raman tensors and χ⁽²⁾ with their ground state (12 atoms, 3×3×3 k-mesh, 4×4×4 k-mesh for the density and further k-points of its own for the field's response): 5 s on one H100 GPU.", "r²SCAN DFPT Γ-point phonons, permittivity and Born charges with their ground state (12 atoms, 75 k-points, further k-points of its own for the field's response): 20 s on 16 vCPUs (AMD EPYC).", "Together these used 5.3 vCPU-minutes and 5 s of an H100."]}}